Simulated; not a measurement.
{"formula": "MnPt4", "space_group": "I4/m", "property": "magnetic moments under pressure", "method": {"name": "r²SCAN, from cells of slightly less and more volume with the shape and atoms relaxed, at 0 K", "program": "dft", "known_error": "In our tests of r²SCAN on three strongly magnetic metals, the net moment's fall with pressure was within 12% of the measured one in two of them, but three times too small in YFe₂, and in 29 crystals whose d ln m/d ln V was 1 or more, another meta-GGA found no magnetic order in half, and typically differed by a factor of two in the rest."}, "notes": ["The values leave out spin–orbit coupling.", "The remaining notes are on the crystal's structure and ground state.", "r²SCAN can give a metal moments that are too large, or that the real one lacks, and can choose the wrong order."], "values": {"log_moment_slope_with_log_volume": 0.42, "hydrostatic_bulk_modulus_GPa": 226}, "structure": {"cell": {"a": 6.203, "c": 3.928}, "sites": [["Mn", "2a", 0, 0, 0], ["Pt", "8h", 0.1995, 0.3953, 0]], "relaxed_in": "r²SCAN", "starting_structure": "a calculated one from the Alexandria database"}, "ground_state": {"method": "r²SCAN", "program": "dft", "energy_above_hull_meV_per_atom": 68, "magnetic_order": "antiferromagnetic"}, "notes_on_the_results": {"notes": ["With 2% less and more volume (steps of 0.02 in ln V), and the shape and atoms relaxed, in the same magnetic order, the pressure changes by +4.76 and −4.28 GPa, which is a bulk modulus of 226 GPa. Each 1% of volume changes a by 0.35% and c by 0.31%.", "The integral of the spin density's size, which is 0.96 μB per atom, changes by −0.86% when squeezed and by +0.82% when stretched, so d ln m/d ln V is 0.42."]}, "run_times": {"this_property": ["r²SCAN relaxation in a fixed cell, 7 runs (10 atoms, 648 k-points, spin-polarised): from 26 s to 49 s (both of those: 2 steps) on 16 vCPUs (AMD EPYC), summing to 4.1 min."]}}